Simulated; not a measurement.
{"formula": "Rb2NiF6", "space_group": "Fm-3m", "property": "Seebeck coefficient against doping and temperature", "of": {"carriers": "holes"}, "method": {"name": "Boltzmann equation at a constant relaxation time, on r²SCAN+U's bands with spin–orbit coupling", "program": "The DFT code and BoltzTraP2 26.3.1", "known_error": "In our only tests with gaps over 1 eV in r²SCAN, on three oxides and TiCoSb, whose gaps reach 2.2 eV, it fell short of all 14 measured coefficients, typically by a third."}, "notes": ["BoltzTraP2 interpolated the bands from 20 k-points that symmetry leaves distinct, and misses further points near the edges by about 1 meV.", "Each mass is that of one parabolic band with as many holes and the same conductivity or Seebeck coefficient.", "While one sign of carrier conducts, the coefficient depends on how the relaxation time changes with energy, and not on its length. The second set of values has scattering in proportion to the density of states, which in doped crystals missed measurements by more, nearly always falling short, and sometimes had the wrong sign.", "Doping only moves the Fermi level in the static crystal's bands, which is crude at 10²¹ per cm³. Phonon drag and polarons are left out, and whether the crystal can be so doped or so heated isn't calculated.", "The remaining notes are on the crystal's structure and ground state.", "In a compound of low-spin Fe, Co or Ni without moments, the gap in r²SCAN+U can be too wide as well as too narrow."], "caution": "Some of these results are doubtful; see the notes after them.", "values": {"net_doping_per_cm3": [1e+18, 1e+19, 1e+20, 1e+21], "seebeck_coefficient_microvolt_per_K": {"300 K": [876, 677, 479, 281], "600 K": [934, 736, 538, 339], "900 K": [964, 766, 567, 369]}, "seebeck_coefficient_with_scattering_by_density_of_states_microvolt_per_K": {"300 K": [830, 632, 434, 239], "600 K": [929, 731, 533, 336], "900 K": [992, 794, 596, 399]}, "conductivity_over_relaxation_time_1e18_per_ohm_m_s": {"300 K": [0.0012, 0.012, 0.12, 1.1], "600 K": [0.00065, 0.0065, 0.065, 0.64], "900 K": [0.00047, 0.0047, 0.047, 0.46]}, "fermi_level_below_the_valence_band_top_eV": {"300 K": [-0.21, -0.15, -0.09, -0.03], "600 K": [-0.48, -0.36, -0.25, -0.12], "900 K": [-0.76, -0.59, -0.41, -0.23]}, "conductivity_mass_in_electron_masses": {"300 K": [23, 23, 24, 25], "600 K": [43, 43, 43, 44], "900 K": [60, 60, 60, 61]}, "seebeck_mass_in_electron_masses": {"300 K": [19, 19, 19, 19], "600 K": [15, 15, 15, 15], "900 K": [13, 13, 13, 13]}, "highest_power_factor_over_relaxation_time_1e10_W_per_m_K2_s": {"300 K": 9.1, "600 K": 7.3, "900 K": 6.3}, "doping_at_that_power_factor_per_cm3": {"300 K": 1e+21, "600 K": 1e+21, "900 K": 1e+21}, "seebeck_coefficient_at_that_power_factor_microvolt_per_K": {"300 K": 281, "600 K": 339, "900 K": 369}, "gap_of_these_bands_eV": 2.99}, "structure": {"cell": {"a": 8.408}, "sites": [["Rb", "8c", 0.25, 0.25, 0.25], ["Ni", "4a", 0, 0, 0], ["F", "24e", 0.2117, 0, 0]], "relaxed_in": "r²SCAN+U (U = 2.4 eV on Ni)", "starting_structure": "a measured one from the Crystallography Open Database"}, "ground_state": {"method": "r²SCAN+U", "program": "dft", "energy_above_hull_meV_per_atom": 0, "magnetic_order": "none"}, "notes_on_the_results": {"notes": ["The holes are so heavy that they may hop rather than move in bands, which the calculation assumes.", "The bands have a gap of 2.99 eV, against a gap of 3.01 eV without spin–orbit coupling.", "Within 0.3 eV of their top, the valence bands have maxima at Γ (one valley, shared by 2 bands), at Γ (one valley, 0.03 eV lower), at Γ (one valley, 0.10 eV lower) and at Γ (one valley, shared by 2 bands, 0.13 eV lower).", "The highest power factor is sought among the dopings of 10¹⁷ to 10²¹ per cm³ that give the coefficient the carriers' own sign, and leave the Fermi level within 0.5 eV of the gap. At 300, 600 and 900 K it is still rising at one of those limits."]}, "run_times": {"this_property": ["r²SCAN+U+SOC single point with band energies (9 atoms, 4×4×4 k-mesh, bands at 20 k-points): 16 s on 4 vCPUs (Intel Xeon).", "r²SCAN+U+SOC single point with band energies (9 atoms, 4×4×4 k-mesh, bands at 36 k-points): 8 s on 16 vCPUs (Intel Xeon).", "BoltzTraP2, band interpolation and Boltzmann transport (9 atoms, 14 bands, 20 irreducible k-points): 11 s on 4 vCPUs (Intel Xeon).", "BoltzTraP2, band interpolation and search for valleys (9 atoms, 14 bands, 20 irreducible k-points): 4 s on 4 vCPUs (Intel Xeon).", "Together these used 4.2 vCPU-minutes."]}}